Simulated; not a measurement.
{"formula": "Li4MnWO6", "space_group": "C2", "property": "effective masses", "method": {"name": "r²SCAN+U without spin–orbit coupling or phonons, as the bare bands' conductivity masses, averaged over each edge's carriers at 300 K", "program": "The DFT code and BoltzTraP2 26.3.1"}, "notes": ["A carrier's mass is the harmonic mean over directions.", "The distance to the next band is the least at one k-point, among the states within 0.1 eV of the edge.", "A density-of-states mass is that of one band with both spins which would hold as many carriers.", "Spin–orbit coupling on its heavy atoms can change the masses markedly.", "The moments are held in their order, which a real crystal may have lost at 300 K. Another order, even of nearly the same energy, can halve or double a heavy mass.", "These masses can depend strongly on the U, and with the same U two codes differed by a quarter in one of our tests. Real carriers in such a crystal may hop as small polarons, which are left out.", "Coordinates of k are in the reciprocal axes of the conventional cell.", "The remaining notes are on the crystal's structure and ground state.", "In our tests on oxides of divalent Mn or Ni, the gap in r²SCAN with a U was mostly too narrow, by up to 1.8 eV.", "r²SCAN+U can choose the wrong magnetic order, or give one to a crystal that really has none."], "caution": "Some of these results are doubtful; see the notes after them.", "structure": {"cell": {"a": 5.234, "b": 9.005, "c": 5.121, "beta": 110.54}, "sites": [["Li", "2a", 0, 0, 0], ["Li", "2a", 0, 0.3164, 0], ["Li", "2a", 0, 0.656, 0], ["Li", "2b", 0, 0.1585, 0.5], ["Mn", "2b", 0, 0.8263, 0.5], ["W", "2b", 0, 0.4919, 0.5], ["O", "4c", 0.2257, 0.4951, 0.2739], ["O", "4c", 0.2276, 0.3417, 0.7367], ["O", "4c", 0.2305, 0.6447, 0.7375]], "relaxed_in": "r²SCAN+U (U = 1.7 eV on Mn and 3 eV on W)", "starting_structure": "a calculated one from the Open Quantum Materials Database"}, "values": {"electron_mass_mₑ": 2.2, "electron_masses_by_direction_mₑ": {"at 7° from the normal to the bc plane": 1.8, "along b": 2.2, "at 7° from c": 2.6}, "electron_density_of_states_mass_mₑ": 3.2, "effective_density_of_conduction_states_at_300_K_per_cm3": 1.4e+20, "conduction_bottom_at": "zone-boundary point k = (0.5, 0.5, −0.5)", "distance_to_the_next_conduction_band_of_its_spin_eV": 0.2, "distance_to_the_conduction_bottom_of_the_other_spin_eV": 0.02, "hole_mass_mₑ": 10, "hole_masses_by_direction_mₑ": {"at 5° from [101]": 7.4, "along b": 7.7, "at 6° from [10−1]": 28}, "hole_density_of_states_mass_mₑ": 8.9, "effective_density_of_valence_states_at_300_K_per_cm3": 6.7e+20, "valence_top_at": "near k = (0.38, 0.02, −0.53)", "distance_to_the_next_valence_band_of_its_spin_eV": 0.05, "distance_to_the_valence_top_of_the_other_spin_eV": 2.06}, "ground_state": {"method": "r²SCAN+U", "program": "dft", "energy_above_hull_meV_per_atom": 37, "magnetic_order": "ferromagnetic", "kind_of_order_is_decided_in_this_method": false}, "notes_on_the_results": {"notes": ["HSE06 puts the conduction bottom at zone-boundary point k = (0, 1, 0), so the electrons' masses may differ from these.", "The remaining notes are on the crystal's structure and ground state.", "The magnetic order is undecided, since the lowest states are too close to rank with confidence."], "on_the_method": {"known_error": "We have no test on magnets or on bands as narrow as its holes', whose masses depend strongly on the functional and the U, and whose real carriers often hop as small polarons."}}, "run_times": {"this_property": ["r²SCAN+U single point with band energies, 6 runs (12 atoms, 392 k-points, spin-polarised): from 9 s (bands at 1 k-point) to 29 s (bands at 294 k-points) on 16 vCPUs, summing to 1.7 min.", "BoltzTraP2, band interpolation and Boltzmann transport (12 atoms, 7 bands, 517 irreducible k-points): 13 s on 4 vCPUs (AMD EPYC).", "Together these used 28 vCPU-minutes."]}}